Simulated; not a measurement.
{"formula": "CoPt3O8", "space_group": "R-3m", "property": "relaxed structure and formation energy", "method": {"name": "r²SCAN+rVV10", "program": "our DFT code", "known_error": "On layered crystals in our tests, it missed measured formation enthalpies by 0.08 eV per atom and volumes by 1.9% on average. Its competing phases and elements may have used any of our builds. Put on one zero, their energies agreed within 0.13 meV per atom in nine of ten, but about one magnetic run in fifty ended in another state."}, "notes": ["A learned potential took the relaxation's first steps, and DFT finished it. No distortion of lower symmetry was looked for, except any that an order of spins or orbitals brings, so the crystal may be unstable against one.", "The values with spin–orbit coupling rest on a further run, with no atom moved and the spins started along c. All the others leave it out. In our tests on six compounds, our DFT code and VASP differed by 0.01 eV per atom on average in the coupling's effect on the formation energy.", "The hull is built from a list of measured and predicted phases of these elements, in the same method. Most of those were relaxed by a learned potential and then loosely by DFT, which in a few left the potential's cell as it was.", "In our tests the cohesive energies of 22 transition metals missed by 0.4 eV per atom on average, and a compound carries its elements' errors in proportion.", "A label such as O1 counts that element's sites, in the structure's order.", "Our list of phases has no other structure of this formula, so none was compared.", "Its gap is called direct or indirect in the zone of the magnetic cell, which is twice as large as the crystal's primitive cell and folds its bands.", "Without a U, the gap in r²SCAN+rVV10 of a compound with moments on an open d shell can be several times too narrow.", "r²SCAN+rVV10 can choose the wrong magnetic order, or give one to a crystal that really has none."], "caution": "Some of these results are doubtful; see the notes after them.", "structure": {"cell": {"a": 6.081, "c": 12.753}, "sites": [["Co", "3a", 0, 0, 0], ["Pt", "9e", 0.5, 0, 0], ["O", "6c", 0, 0, 0.2574], ["O", "18h", 0.1587, 0.8413, 0.0718]], "relaxed_in": "r²SCAN+rVV10", "before_relaxation": {"source": "a calculated one from the Alexandria database", "space_group": "R-3m", "cell": {"a": 6.187, "c": 14.691}, "sites": [["Co", "3a", 0, 0, 0], ["Pt", "9e", 0.5, 0, 0], ["O", "6c", 0, 0, 0.2662], ["O", "18h", 0.1596, 0.8404, 0.063]]}}, "values": {"formation_energy_eV_per_atom": -0.697, "energy_above_hull_meV_per_atom": 98, "cohesive_energy_eV_per_atom": 4.54, "band_gap_eV": 0.5, "gap_is_direct": false, "least_direct_gap_eV": 0.54, "density_g_per_cm3": 9.42, "volume_Å3_per_atom": 11.34, "magnetic_order": "antiferromagnetic", "kind_of_order_is_decided_in_this_method": false, "net_moment_μB_per_formula_unit": 0.0, "formation_energy_with_spin_orbit_eV_per_atom": -0.718, "band_gap_with_spin_orbit_eV": 0.44, "dimensions_of_bonding": 2, "is_polar": false, "nearest_neighbours_Å": {"Co–O": 1.91, "Pt–O": 2.0}, "neighbours": {"Co": "6 O at 1.91 Å [CoO₆ octahedron, angles 81 to 99°]", "Pt": "6 O (2 at 2.00 and 4 at 2.02 Å) [PtO₆ octahedron, angles 76 to 104°]", "O1": "3 Pt at 2.00 Å", "O2": "1 Co at 1.91 Å and 2 Pt at 2.02 Å"}, "shortest_distances_of_other_pairs_Å": {"Co–Pt": 3.04, "Pt–Pt": 3.04}, "lowest_mixture_of_other_formulas": [{"formula": "PtO2", "space_group": "Pnnm", "share_of_atoms": 0.75, "formation_energy_eV_per_atom": -0.671, "structure_is_from": "the Materials Project"}, {"formula": "Co2O3", "space_group": "R-3c", "share_of_atoms": 0.208, "formation_energy_eV_per_atom": -1.386, "structure_is_by_analogy": true}, {"formula": "O2", "space_group": "C2/m", "share_of_atoms": 0.042, "formation_energy_eV_per_atom": -0.068, "structure_is_from": "the Materials Project"}], "energy_above_that_mixture_meV_per_atom": 98}, "notes_on_the_results": {"notes": ["Through its 6 O, Co shares edges with 6 Pt. Through its 6 O, Pt shares edges with 2 Co and 4 Pt.", "The strongest bonds, judged by their lengths, form layers, and the shortest contact between those is O–O at 2.90 Å.", "The formation energy is relative to ferromagnetic fcc Co (lower in r²SCAN+rVV10 than its usual form), fcc Pt and O₂ molecules.", "The magnetic order is undecided, since the lowest states are too close to rank with confidence."]}, "run_times": {"relaxation_and_ground_state": ["The learned potential PET-OMat, first guess at the structure, which DFT may not use (12 atoms): 10 s on 4 vCPUs (AMD EPYC).", "Our DFT code, r²SCAN+rVV10 single point, 7 runs (12 atoms): from 8 s (175 k-points, light settings) to 16 s (6×6×6 k-mesh, spin-polarised, light settings) on 4 vCPUs (AMD EPYC), summing to 92 s.", "Our DFT code, r²SCAN+rVV10 single point, 12 runs (spin-polarised): from 7 s (12 atoms, 243 k-points, light settings) to 30 s (24 atoms, 108 k-points, light settings) on 16 vCPUs (AMD EPYC), summing to 3.2 min.", "Our DFT code, r²SCAN+rVV10 relaxation, 11 runs (spin-polarised): from 8 s (12 atoms, 175 k-points, 2 steps) to 63 s (24 atoms, 147 k-points, 9 steps) on 16 vCPUs (AMD EPYC), summing to 4.6 min.", "Our DFT code, r²SCAN+rVV10 single point with band energies, 4 runs (24 atoms, spin-polarised): from 9 s (49 k-points, bands at 9 k-points) to 22 s (200 k-points, bands at 69 k-points) on 16 vCPUs (AMD EPYC), summing to 58 s.", "Our DFT code, r²SCAN+rVV10+SOC single point with band energies (24 atoms, 49 k-points, bands at 9 k-points): 90 s on 16 vCPUs (AMD EPYC).", "Together these used 2.9 vCPU-hours."]}}